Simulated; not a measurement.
{"formula": "YF3", "space_group": "P-3c1", "property": "surface energy and band edges", "of": {"face": "(1 0 -1 1)", "termination": "2 F, with F at 0.27 Å beneath it as cut"}, "method": {"name": "r²SCAN on a slab, with HSE06 for the band edges that are marked so", "program": "dft", "known_error": "In our tests on ten faces, ionisation energies were on average 0.4 eV off in HSE06 and 0.8 in r²SCAN, and up to 1.1 and 1.7 too low (MgO), and seven faces' affinities 0.3 and 0.4 eV off on average, and up to 0.9 and 1.2; the surface energy is untested."}, "notes": ["The band edges are the crystal's own, and leave out the face's states in the gap.", "The cut isn't flat, but goes round some atoms.", "The cut breaks 26.0 Y–F (2.26 to 2.47 Å) bonds per nm², for the two new faces together.", "The slab is bare and stoichiometric. A learned potential (PET-OMat) chose its cut and starting positions, from which r²SCAN relaxed it, with its middle held. A reconstruction may have been missed.", "The remaining notes are on the crystal's structure and ground state.", "A real form can lie above another if it is made at high pressure or temperature. DFT can also misrank two forms, as r²SCAN puts rutile above anatase, and hcp Co above bcc.", "The gap of a halide in r²SCAN is typically 25 to 35% too narrow, by our tests."], "caution": "Some of these results are doubtful; see the notes after them.", "values": {"surface_energy_J_per_m2": 0.88, "ionisation_energy_eV": 10.53, "electron_affinity_eV": 2.08, "ionisation_energy_hse06_eV": 11.69, "electron_affinity_hse06_eV": 1.67, "gap_at_face_eV": 6.77, "filled_surface_states_above_valence_top_eV": 1.48, "empty_surface_states_below_conduction_bottom_eV": 0.21, "tensile_surface_stress_averaged_over_directions_N_per_m": 1.3, "outer_atoms_move_out_from_slab_middle_A": {"F": {"least": 0.15, "greatest": 0.56}}}, "structure": {"cell": {"a": 6.765, "c": 6.95}, "sites": [["Y", "6f", 0.3458, 0, 0.25], ["F", "2a", 0, 0, 0.25], ["F", "4d", "1/3", "2/3", 0.1822], ["F", "12g", 0.0675, 0.3742, 0.9211]], "relaxed_in": "r²SCAN", "starting_structure": "a calculated one from the Materials Project", "slab": {"atoms": 120, "thickness_A": 22.4, "surface_cell": {"a": 6.77, "b": 9.7, "gamma": 69.6}}}, "ground_state": {"method": "r²SCAN", "program": "dft", "energy_above_hull_meV_per_atom": 27, "magnetic_order": "none"}, "notes_on_the_results": {"notes": ["Relaxing forms new Y–F bonds of 2.16 Å in place of severed ones.", "It moves F atoms by up to 2.8 Å, so the values are of a face that has rearranged, and may no longer end as it was cut.", "The gap is wider than any in our tests, so the band edges may be off by more than in those.", "Another cut of this face gives 0.77 J/m².", "The remaining notes are on the crystal's structure and ground state.", "The crystal lies 27 meV per atom above another structure of this formula, a measured one (COD 4124705) in space group Pnma."]}, "run_times": {"this_property": ["The learned potential PET-OMat, first guess at the structure, which DFT may not use (24 atoms): 9 s on 4 vCPUs (Intel Xeon).", "The learned potential PET-OMat, screening and relaxations of candidate slabs, 4 runs (at most 128 atoms): from 1.7 min (1 face) to 11 min (12 faces) on 16 vCPUs (AMD EPYC), summing to 17 min.", "r²SCAN relaxation in a fixed cell, 8 runs (cell with vacuum): from 13 s (48 atoms, 9 k-points, 6 steps) to 80 s (120 atoms, 6 k-points, 7 steps) on 16 vCPUs (AMD EPYC), summing to 5.1 min.", "r²SCAN single point, 6 runs: from 8 s (24 atoms, 36 k-points) to 31 s (48 atoms, 4 k-points, cell with vacuum) on 4 vCPUs (AMD EPYC), summing to 99 s.", "r²SCAN single point, 9 runs (cell with vacuum): from 10 s (48 atoms, 9 k-points) to 50 s (120 atoms, 9 k-points) on 16 vCPUs (AMD EPYC), summing to 3.4 min.", "r²SCAN single point with band energies, 4 runs (9 k-points, cell with vacuum): from 19 s (72 atoms, bands at 8 k-points) to 1.7 min (120 atoms, bands at 17 k-points) on 16 vCPUs (AMD EPYC), summing to 4.3 min.", "r²SCAN single point with band energies, 2 runs (24 atoms, bands at 1 k-point): 6 s (18 k-points) and 9 s (3×3×3 k-mesh) on 4 vCPUs (AMD EPYC).", "HSE06 single point (24 atoms, 18 k-points): 13 s on 16 vCPUs (AMD EPYC).", "HSE06 single point, 4 runs (4 k-points, cell with vacuum): from 2.3 min (48 atoms) to 88 min (72 atoms) on 16 vCPUs (AMD EPYC), summing to 3.0 h.", "Together these used 55 vCPU-hours.", "These runs were for 4 cuts of its faces together."]}}